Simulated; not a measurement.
{"formula": "YFeIrGe2", "space_group": "I-4m2", "property": "orbital make-up of the electronic states", "method": {"name": "r²SCAN, with Löwdin's projections of the states", "program": "our DFT code", "known_error": "In our tests on 61 crystals, our DFT code and VASP agreed within 0.05 eV on a centre and 1 point on a share nine times in ten, but another choice of orbitals often changes a share by 10 to 60% of itself, and typically moves a centre by 0.1 eV, or by 0.3 for an early metal's d and 0.7 for a metal's p."}, "notes": ["Our DFT code projects the states on free atoms' orbitals, made orthogonal by Löwdin's method, and our own script averages over energy, so counts and shares are approximate.", "A shell's centre is the mean energy of the middle 80% of its filled states, over all its element's atoms, and its marks are the means around their 10% and 90% points. Its count includes its share of the bonds, so a formally empty shell has one too.", "Energies are from the Fermi level, and states are counted down to −12 eV, or −17 for Y 4d, Ge 4s and Ge 4p. A shell may have gaps between its marks, so its centre is a mean and needn't be a level. Weight in a distant band can pull a mark far out, and the centre too.", "Densities of states are of both spins, and are converged to about 5%, except beside narrow peaks and in dips. Those at the Fermi level are averaged over about 0.1 eV, so beside a steep edge they take in its tail.", "The rest of the states lies in shells that aren't named, such as most elements' outer s, or in no orbital, as between the atoms. Most metals' empty p shells aren't projected on, so their neighbours' counts and shares take in part of that weight.", "The d shell of Y is wide enough to take in part of the neighbours' states, so its weight in the filled states and at the Fermi level can be too high.", "These states are calculated without spin–orbit coupling, which would split Ir 5d.", "The remaining notes are on the crystal's structure and ground state.", "r²SCAN puts the magnetic metals Cr, Fe and Co too low in energy beside many of their compounds, so one that has been made can seem unstable, most of all where that element is among its competing phases.", "r²SCAN can give a metal moments that are too large, or that the real one lacks, and can choose the wrong order."], "caution": "The crystal's structure or ground state is in some doubt; see the notes after the results.", "values": {"filled_shells": {"Y 4d": {"electrons_per_atom": 2.1, "centre_eV": -2.93, "lower_mark_eV": -8.5, "upper_mark_eV": -0.5}, "Fe 3d": {"electrons_per_atom": 6.8, "centre_eV": -2.69, "lower_mark_eV": -4.6, "upper_mark_eV": -0.7}, "Ir 5d": {"electrons_per_atom": 8.1, "centre_eV": -3.39, "lower_mark_eV": -5.6, "upper_mark_eV": -1.3}, "Ge 4s": {"electrons_per_atom": 1.3, "centre_eV": -9.91, "lower_mark_eV": -11.5, "upper_mark_eV": -5.0}, "Ge 4p": {"electrons_per_atom": 3.0, "centre_eV": -4.1, "lower_mark_eV": -6.9, "upper_mark_eV": -1.4}}, "states_at_the_fermi_level_per_eV_per_atom": 0.57, "mean_states_per_eV_per_atom_in_ranges_from_the_fermi_level": {"−1.5 to 0 eV": 0.57, "−0.3 to 0 eV": 0.48, "0 to 0.3 eV": 0.67, "0 to 1.5 eV": 0.58}, "shares_at_the_fermi_level_percent": {"Fe 3d": 41, "Y 4d": 20, "Ir 5d": 18, "Ge 4p": 13, "Ge 4s": 1, "the rest": 6}, "states_at_the_fermi_level_per_eV_per_atom_of_its_element": {"Y 4d": 0.58, "Fe 3d": 1.18, "Ir 5d": 0.51, "Ge 4s": 0.021, "Ge 4p": 0.18}}, "structure": {"cell": {"a": 4.043, "c": 10.481}, "sites": [["Y", "2a", 0, 0, 0], ["Fe", "2c", 0, 0.5, 0.25], ["Ir", "2d", 0, 0.5, 0.75], ["Ge", "4e", 0, 0, 0.3805]], "relaxed_in": "r²SCAN", "starting_structure": "a calculated one from the Alexandria database"}, "ground_state": {"method": "r²SCAN", "program": "our DFT code", "energy_above_hull_meV_per_atom": 80, "magnetic_order": "antiferromagnetic"}, "notes_on_the_results": {"notes": ["Within 1.5 eV of the Fermi level the density of states, per eV and atom and averaged over about 0.1 eV, is highest (0.79) at −1.40 eV. Within 1.5 eV of the Fermi level it is lowest (0.34) at +1.25 eV.", "The remaining notes are on the crystal's structure and ground state.", "In its magnetic order, a distortion strains the crystal by up to 1.1% and shifts atoms by up to 0.06 Å, which is averaged out in the structure that is given."]}, "run_times": {"this_property": ["Our DFT code, r²SCAN single point with density of states (10 atoms, 405 k-points, 2,601-point k-mesh for the density of states, spin-polarised): 2.0 min on 16 vCPUs (AMD EPYC)."]}}